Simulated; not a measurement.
{"material": "NbPd₃ on Ga₂AsP(110)", "family": "metallic compounds on III–V and II–VI semiconductors", "design": {"semiconductor": "Ga2AsP", "face": "(110)", "contact": "NbPd3"}, "name": "NbPd₃ on Ga₂AsP(110)", "semiconductor": "Ga2AsP", "semiconductor_face": "(110)", "contact": "NbPd3", "contact_structure": "relaxed from COD 1538101", "contact_space_group": "I4/mmm", "spin": "none, so any magnetic order is left out", "terminating_element": null, "segregated_element": null, "method": "Periodic cells of alternating semiconductor and contact, each with two interfaces and its own orientation of the contact, which takes the strain. The learned potential PET-MAD chose each cell's endings and arrangement. Our DFT code then relaxed all but the semiconductor's middle in r²SCAN (PAW, 480 eV). A barrier joins r²SCAN's Fermi level to the bulk's HSE06 band edges through the electrostatic potential in that middle, with spin–orbit coupling in the valence edge. It and the interface energy are means of the cell's two interfaces. The interface energy is against the bulk semiconductor and the strained contact, whose strain energy is the learned potential's, at the chemical potentials given, which are in the middle of any range that is left free, and against the pure element for any added atoms. That with no reservoir has each cell at the potentials that favour it least, of those that the two crystals allow with the difference between the two mixed elements held as given. A relaxation has settled once its forces are under 0.12 eV/Å and the next step promises under 0.03 eV, or once they are under 0.35 eV/Å and two steps have gained under 0.03 eV.", "check_against_measurements": {"summary": "This method failed its comparison with measurements on such contacts. Against 47 published barriers of cleanly laid contacts on III–V crystals, nearly all pure metals and two on an antimony-covered face, it was 0.30 eV off (root mean square), and 0.19 eV too low on average. The difference between two contacts on one crystal was 0.22 eV off, which is worse than the 0.17 eV of predicting none, though the difference between two semiconductors under one metal did beat that. These compounds, the ordered alloys and interface energies are unchecked. So these values are this method's, and aren't known to be a real contact's.", "properties": {}}, "notes": ["arsenic's chemical potential is against its layers as r²SCAN relaxed them, which lie much further apart than in grey arsenic", "every interface is clean and at 0 K; the search lets the outer 3 to 4 Å of each crystal mix, which for a reactive metal can take up most or all of the contact, as that may be only 11 Å thick", "the search is short and can miss the lowest arrangement, and the barriers have no image lowering or band bending", "the k-mesh is shifted to leave out the zone's centre, so states at a band's very edge aren't sampled; a negative barrier means that the Fermi level lies in the band, and its size is rough", "VASP supplied the band edges' small steps from the k-mesh to the true extrema, and the spin–orbit shift", "the two mixed elements' chemical potentials differ as the energies of formation of GaAs and GaP do, or as nearly as the contact allows", "Ga₂AsP is an ordered crystal, which stands for the alloy with equal parts"], "caution": "Some of these results are doubtful; see the notes after them.", "electron_barrier_eV": 1.0, "hole_barrier_eV": 0.81, "hse06_band_gap_eV": 1.81, "interface_energy_J_per_m2": 0.63, "interface_energy_with_no_reservoir_J_per_m2": 1.03, "values_are": "means over the cells", "cells_without_a_result": 0, "barrier_standard_error_eV": 0.08, "barrier_standard_error_is": "from the 0.14 eV by which such a contact's cells usually scatter", "chemical_potentials_against_the_elements_eV": {"Ga": -0.44, "As": -0.44, "P": -0.59, "Nb": -0.89, "Pd": -0.3}, "cells": [{"contact_face": "(110)", "contact_strains_percent": [0.8, -2.1], "area_angstrom2": 43.7, "formula": "As14Ga26Nb6P12Pd24", "electron_barrier_eV": 1.03, "hole_barrier_eV": 0.78, "interface_energy_J_per_m2": 0.64, "k_mesh": [6, 4, 1], "largest_force_eV_per_angstrom": 0.075, "relaxation_settled": true, "thickest_mixed_layer_angstrom": 0.1, "contact_atoms": 30, "contact_atoms_over_3.6_angstrom_from_the_semiconductors": 14, "structure_from_the_learned_potential": {"lattice_angstrom": [[0.0, 5.561, 0.0], [-7.861, 0.0, 0.0], [-3.945, 2.774, 35.632]], "species": ["Nb", "Pd", "Pd", "Nb", "Pd", "Pd", "Pd", "Pd", "Ga", "Pd", "Ga", "As", "As", "P", "P", "Ga", "Ga", "Ga", "Ga", "As", "As", "Ga", "P", "Ga", "P", "As", "Ga", "As", "Ga", "Ga", "P", "Ga", "P", "As", "Ga", "As", "Ga", "Ga", "P", "Ga", "P", "As", "Ga", "As", "Ga", "Ga", "P", "Ga", "P", "As", "As", "Ga", "Ga", "Ga", "Ga", "P", "P", "As", "As", "Ga", "Pd", "Ga", "Pd", "Pd", "Pd", "Pd", "Nb", "Pd", "Pd", "Nb", "Pd", "Pd", "Pd", "Pd", "Nb", "Nb", "Pd", "Pd", "Pd", "Pd", "Pd", "Pd"], "cartesian_positions_angstrom": [[-5.885, 1.696, -15.128], [-1.955, 1.693, -15.067], [-5.886, 4.476, -15.049], [-1.954, 4.502, -15.01], [-3.974, 0.35, -13.629], [-7.796, 0.35, -13.627], [-7.838, 3.048, -13.624], [-3.936, 3.047, -13.622], [-1.956, 1.756, -12.435], [-1.956, 4.512, -12.303], [-5.888, 1.834, -12.25], [-4.532, 4.462, -11.765], [-7.241, 4.459, -11.763], [-1.96, 1.378, -9.954], [-5.89, 1.439, -9.838], [-7.849, 5.654, -9.688], [-3.932, 5.655, -9.687], [-1.959, 2.71, -7.921], [-5.891, 2.777, -7.869], [-0.012, 4.155, -7.819], [-3.908, 4.153, -7.819], [-3.922, 0.059, -5.875], [-5.894, 1.394, -5.919], [-0.004, 0.059, -5.875], [-1.963, 1.397, -5.919], [-3.93, 4.171, -3.931], [-5.896, 2.732, -3.931], [0.0, 4.171, -3.931], [-1.965, 2.732, -3.931], [-3.93, 0.049, -1.965], [-5.896, 1.39, -1.965], [0.0, 0.049, -1.965], [-1.965, 1.39, -1.965], [-3.93, 4.171, 0.0], [-5.896, 2.732, 0.0], [0.0, 4.171, 0.0], [-1.965, 2.732, 0.0], [-3.93, 0.049, 1.965], [-5.896, 1.39, 1.965], [0.0, 0.049, 1.965], [-1.965, 1.39, 1.965], [-3.93, 4.171, 3.931], [-5.896, 2.732, 3.931], [0.0, 4.171, 3.931], [-1.965, 2.732, 3.931], [-3.928, 0.055, 5.877], [-5.899, 1.391, 5.917], [-0.009, 0.055, 5.878], [-1.969, 1.393, 5.917], [-3.917, 4.148, 7.82], [-0.023, 4.15, 7.823], [-5.901, 2.773, 7.868], [-1.969, 2.704, 7.918], [-3.942, 5.648, 9.687], [-7.862, 5.648, 9.691], [-5.901, 1.431, 9.836], [-1.972, 1.373, 9.952], [-4.543, 4.461, 11.764], [-7.254, 4.457, 11.764], [-5.899, 1.831, 12.246], [-1.968, 4.505, 12.301], [-1.969, 1.755, 12.431], [-3.952, 3.04, 13.621], [-7.812, 0.346, 13.628], [-3.986, 0.345, 13.63], [-7.849, 3.042, 13.623], [-1.969, 4.494, 15.008], [-5.9, 4.473, 15.048], [-1.97, 1.69, 15.065], [-5.9, 1.686, 15.125], [-3.92, 0.301, 16.428], [-7.883, 3.089, 16.416], [-3.92, 3.088, 16.416], [-7.883, 0.3, 16.428], [-5.901, 4.471, 17.779], [-1.97, 1.691, 17.849], [-1.971, 4.473, 17.818], [-5.901, 1.692, 17.816], [-3.95, 3.08, 19.206], [-7.849, 0.307, 19.216], [-3.954, 0.307, 19.217], [-7.852, 3.08, 19.206]]}, "structure_relaxed_in_r2scan": {"lattice_angstrom": [[0.0, 5.561, 0.0], [-7.861, 0.0, 0.0], [-3.944, 2.781, 35.603]], "species": ["Nb", "Pd", "Pd", "Nb", "Pd", "Pd", "Pd", "Pd", "Ga", "Pd", "Ga", "As", "As", "P", "P", "Ga", "Ga", "Ga", "Ga", "As", "As", "Ga", "P", "Ga", "P", "As", "Ga", "As", "Ga", "Ga", "P", "Ga", "P", "As", "Ga", "As", "Ga", "Ga", "P", "Ga", "P", "As", "Ga", "As", "Ga", "Ga", "P", "Ga", "P", "As", "As", "Ga", "Ga", "Ga", "Ga", "P", "P", "As", "As", "Ga", "Pd", "Ga", "Pd", "Pd", "Pd", "Pd", "Nb", "Pd", "Pd", "Nb", "Pd", "Pd", "Pd", "Pd", "Nb", "Nb", "Pd", "Pd", "Pd", "Pd", "Pd", "Pd"], "cartesian_positions_angstrom": [[-5.886, 1.686, -15.057], [-1.957, 1.677, -15.074], [-5.887, 4.477, -15.035], [-1.956, 4.483, -15.036], [-3.94, 0.334, -13.624], [-7.834, 0.334, -13.624], [-7.869, 3.042, -13.614], [-3.905, 3.042, -13.615], [-1.957, 1.768, -12.429], [-1.957, 4.518, -12.308], [-5.888, 1.869, -12.251], [-4.587, 4.464, -11.779], [-7.188, 4.464, -11.778], [-1.96, 1.357, -9.954], [-5.89, 1.477, -9.82], [-7.816, 5.671, -9.706], [-3.965, 5.672, -9.706], [-1.961, 2.694, -7.938], [-5.891, 2.789, -7.856], [-0.02, 4.16, -7.832], [-3.901, 4.16, -7.833], [-3.918, 0.058, -5.884], [-5.893, 1.394, -5.912], [-0.008, 0.058, -5.884], [-1.963, 1.403, -5.915], [-3.93, 4.171, -3.931], [-5.896, 2.732, -3.931], [0.0, 4.171, -3.931], [-1.965, 2.732, -3.931], [-3.93, 0.049, -1.965], [-5.896, 1.39, -1.965], [0.0, 0.049, -1.965], [-1.965, 1.39, -1.965], [-3.93, 4.171, 0.0], [-5.896, 2.732, 0.0], [0.0, 4.171, 0.0], [-1.965, 2.732, 0.0], [-3.93, 0.049, 1.965], [-5.896, 1.39, 1.965], [0.0, 0.049, 1.965], [-1.965, 1.39, 1.965], [-3.93, 4.171, 3.931], [-5.896, 2.732, 3.931], [0.0, 4.171, 3.931], [-1.965, 2.732, 3.931], [-3.922, 0.056, 5.885], [-5.898, 1.391, 5.911], [-0.012, 0.056, 5.885], [-1.967, 1.401, 5.914], [-3.909, 4.157, 7.834], [-0.028, 4.158, 7.834], [-5.899, 2.786, 7.857], [-1.968, 2.691, 7.938], [-3.975, 5.669, 9.708], [-7.826, 5.669, 9.708], [-5.9, 1.474, 9.822], [-1.97, 1.356, 9.956], [-4.6, 4.462, 11.782], [-7.202, 4.462, 11.781], [-5.901, 1.869, 12.253], [-1.97, 4.515, 12.312], [-1.97, 1.765, 12.431], [-3.917, 3.041, 13.619], [-7.848, 0.332, 13.627], [-3.953, 0.332, 13.628], [-7.884, 3.041, 13.618], [-1.97, 4.483, 15.04], [-5.901, 4.476, 15.04], [-1.97, 1.676, 15.078], [-5.901, 1.685, 15.06], [-3.936, 0.302, 16.43], [-7.866, 3.08, 16.415], [-3.936, 3.08, 16.415], [-7.865, 0.302, 16.429], [-5.901, 4.465, 17.786], [-1.97, 1.685, 17.823], [-1.97, 4.468, 17.802], [-5.901, 1.688, 17.807], [-3.935, 3.083, 19.179], [-7.866, 0.3, 19.193], [-3.936, 0.3, 19.193], [-7.867, 3.083, 19.178]]}}, {"contact_face": "(001)", "contact_strains_percent": [0.7, -5.0], "area_angstrom2": 87.4, "formula": "As28Ga56Nb18P28Pd68", "electron_barrier_eV": 0.95, "hole_barrier_eV": 0.85, "interface_energy_J_per_m2": 0.71, "k_mesh": [4, 2, 1], "largest_force_eV_per_angstrom": 0.064, "relaxation_settled": true, "thickest_mixed_layer_angstrom": 2.7, "contact_atoms": 86, "contact_atoms_over_3.6_angstrom_from_the_semiconductors": 55, "structure_from_the_learned_potential": {"lattice_angstrom": [[7.861, 0.0, 0.0], [0.0, 11.122, 0.0], [-3.717, 1.413, 42.091]], "species": ["Nb", "Nb", "Nb", "Nb", "Nb", "Nb", "Pd", "Pd", "Pd", "Pd", "Pd", "Pd", "Pd", "Pd", "Pd", "Pd", "Pd", "Pd", "Pd", "Pd", "Pd", "Pd", "Pd", "Pd", "Ga", "As", "As", "Ga", "Ga", "Ga", "As", "As", "Pd", "P", "P", "P", "P", "Ga", "Ga", "Ga", "Ga", "Ga", "Ga", "Ga", "Ga", "As", "As", "As", "As", "Ga", "P", "Ga", "P", "Ga", "P", "Ga", "P", "As", "Ga", "As", "Ga", "As", "Ga", "As", "Ga", "Ga", "P", "Ga", "P", "Ga", "P", "Ga", "P", "As", "Ga", "As", "Ga", "As", "Ga", "As", "Ga", "Ga", "P", "Ga", "P", "Ga", "P", "Ga", "P", "As", "Ga", "As", "Ga", "As", "Ga", "As", "Ga", "Ga", "P", "Ga", "P", "Ga", "P", "Ga", "P", "As", "As", "As", "As", "Ga", "Ga", "Ga", "Ga", "Ga", "Ga", "Ga", "Ga", "P", "P", "P", "P", "Ga", "Ga", "As", "As", "Ga", "As", "As", "Ga", "Pd", "Ga", "Ga", "P", "P", "P", "Pd", "Ga", "Ga", "Pd", "Pd", "Pd", "Pd", "Pd", "Pd", "Pd", "Pd", "Pd", "Pd", "Pd", "P", "Pd", "Pd", "Pd", "Pd", "Nb", "Pd", "Pd", "Nb", "Nb", "Nb", "Nb", "Nb", "Pd", "Pd", "Pd", "Pd", "Pd", "Pd", "Pd", "Pd", "Pd", "Pd", "Pd", "Pd", "Pd", "Pd", "Pd", "Pd", "Pd", "Pd", "Nb", "Nb", "Nb", "Nb", "Nb", "Nb", "Pd", "Pd", "Pd", "Pd", "Pd", "Pd", "Pd", "Pd", "Pd", "Pd", "Pd", "Pd"], "cartesian_positions_angstrom": [[4.99, 8.853, -16.003], [4.974, 5.144, -15.976], [1.052, 5.152, -15.963], [5.001, 1.454, -15.945], [1.058, 8.857, -15.965], [1.074, 1.445, -15.94], [6.967, 10.745, -15.918], [3.035, 10.734, -15.913], [2.997, 6.987, -15.934], [6.95, 6.989, -15.927], [6.953, 3.276, -15.888], [3.012, 3.294, -15.883], [4.979, 3.303, -13.979], [4.973, 7.009, -13.997], [3.032, 8.848, -13.971], [1.062, 3.289, -13.973], [6.983, 8.862, -13.975], [5.016, 10.709, -13.924], [1.056, 7.018, -13.918], [6.98, 5.15, -13.889], [1.085, 10.707, -13.858], [3.016, 1.448, -13.816], [3.041, 5.195, -13.844], [6.93, 1.45, -13.792], [6.838, 7.058, -12.292], [3.185, 10.585, -12.259], [7.02, 10.602, -12.237], [2.947, 7.198, -12.132], [5.992, 2.66, -11.696], [2.094, 2.666, -11.7], [0.036, 4.143, -11.737], [3.976, 4.177, -11.731], [5.028, 8.755, -11.608], [5.881, 7.076, -9.923], [2.074, 6.914, -9.873], [1.891, 1.363, -9.76], [5.785, 1.404, -9.727], [3.871, 11.125, -9.845], [7.749, 11.223, -9.848], [0.065, 5.666, -9.8], [4.036, 5.58, -9.707], [2.015, 8.282, -7.922], [5.942, 8.298, -7.872], [1.927, 2.74, -7.829], [5.879, 2.736, -7.781], [0.035, 9.712, -7.94], [3.959, 9.707, -7.884], [7.833, 4.191, -7.853], [3.924, 4.141, -7.787], [7.875, 0.017, -5.92], [5.899, 6.956, -5.905], [7.861, 5.616, -5.883], [5.909, 1.357, -5.872], [3.927, 0.038, -5.904], [1.958, 6.968, -5.921], [3.921, 5.63, -5.871], [1.96, 1.381, -5.89], [7.861, 9.732, -3.931], [5.896, 8.293, -3.931], [7.861, 4.171, -3.931], [5.896, 2.732, -3.931], [3.93, 9.732, -3.931], [1.965, 8.293, -3.931], [3.93, 4.171, -3.931], [1.965, 2.732, -3.931], [7.861, 0.049, -1.965], [5.896, 6.951, -1.965], [7.861, 5.61, -1.965], [5.896, 1.39, -1.965], [3.93, 0.049, -1.965], [1.965, 6.951, -1.965], [3.93, 5.61, -1.965], [1.965, 1.39, -1.965], [7.861, 9.732, 0.0], [5.896, 8.293, 0.0], [7.861, 4.171, 0.0], [5.896, 2.732, 0.0], [3.93, 9.732, 0.0], [1.965, 8.293, 0.0], [3.93, 4.171, 0.0], [1.965, 2.732, 0.0], [7.861, 0.049, 1.965], [5.896, 6.951, 1.965], [7.861, 5.61, 1.965], [5.896, 1.39, 1.965], [3.93, 0.049, 1.965], [1.965, 6.951, 1.965], [3.93, 5.61, 1.965], [1.965, 1.39, 1.965], [7.861, 9.732, 3.931], [5.896, 8.293, 3.931], [7.861, 4.171, 3.931], [5.896, 2.732, 3.931], [3.93, 9.732, 3.931], [1.965, 8.293, 3.931], [3.93, 4.171, 3.931], [1.965, 2.732, 3.931], [7.857, 0.046, 5.891], [5.893, 6.936, 5.89], [7.861, 5.594, 5.904], [5.89, 1.386, 5.891], [3.926, 0.044, 5.894], [1.963, 6.941, 5.895], [3.927, 5.596, 5.905], [1.963, 1.386, 5.893], [7.849, 9.718, 7.852], [3.919, 9.716, 7.862], [0.004, 4.158, 7.882], [3.934, 4.169, 7.891], [5.896, 2.729, 7.848], [1.973, 2.729, 7.852], [5.885, 8.285, 7.842], [1.954, 8.285, 7.854], [-0.002, 11.174, 9.788], [3.941, 11.16, 9.814], [7.848, 5.609, 9.844], [3.908, 5.632, 9.851], [5.894, 6.941, 9.803], [5.884, 1.376, 9.809], [1.964, 1.374, 9.815], [1.948, 6.944, 9.816], [6.0, 8.279, 11.723], [5.85, 2.761, 11.73], [0.129, 9.764, 11.802], [3.977, 9.67, 11.799], [1.93, 2.751, 11.748], [7.802, 4.178, 11.806], [3.884, 4.197, 11.818], [2.017, 8.202, 11.814], [7.564, 7.806, 13.591], [4.092, 11.288, 13.689], [0.092, 11.28, 13.723], [6.086, 1.58, 13.748], [2.171, 1.524, 13.764], [1.924, 6.985, 13.9], [4.984, 8.792, 14.059], [7.345, 5.187, 14.014], [3.32, 4.901, 14.103], [3.077, 2.862, 15.672], [7.21, 2.89, 15.692], [3.497, 6.792, 15.786], [1.272, 4.901, 15.809], [7.069, 10.106, 15.824], [5.206, 4.655, 15.802], [3.35, 10.153, 15.899], [6.948, 6.706, 15.942], [1.242, 0.856, 15.91], [1.272, 8.35, 15.904], [5.188, 1.051, 15.929], [5.251, 8.439, 16.291], [3.234, 4.725, 17.735], [7.175, 4.702, 17.784], [7.173, 0.999, 17.8], [3.219, 1.026, 17.806], [1.259, 2.881, 17.827], [7.203, 8.431, 17.976], [3.2, 8.402, 17.968], [5.203, 2.869, 17.872], [1.264, 6.596, 17.927], [1.261, 10.257, 17.935], [5.18, 10.33, 17.998], [5.2, 6.502, 18.032], [1.272, 8.415, 20.013], [1.273, 4.702, 19.91], [1.274, 1.022, 19.914], [5.2, 8.417, 20.007], [5.204, 4.686, 19.96], [5.202, 1.034, 19.953], [3.232, 10.293, 19.985], [3.23, 6.532, 19.984], [3.235, 2.872, 19.92], [7.168, 10.297, 19.996], [7.171, 6.538, 19.984], [7.17, 2.861, 19.925], [1.272, 10.295, 22.027], [1.268, 6.54, 22.029], [1.269, 2.861, 22.002], [5.197, 10.294, 22.028], [5.198, 6.544, 22.029], [5.201, 2.858, 22.027], [7.168, 1.021, 22.024], [7.161, 8.417, 22.037], [7.169, 4.692, 22.029], [3.233, 1.023, 22.018], [3.236, 8.415, 22.038], [3.23, 4.693, 22.033], [7.167, 10.277, 24.083], [7.163, 6.552, 24.078], [7.169, 2.86, 24.085], [3.237, 10.279, 24.084], [3.234, 6.552, 24.085], [3.237, 2.859, 24.077], [1.273, 1.014, 24.096], [1.268, 8.415, 24.084], [1.268, 4.699, 24.106], [5.205, 1.009, 24.105], [5.197, 8.417, 24.087], [5.2, 4.702, 24.111]]}, "structure_relaxed_in_r2scan": {"lattice_angstrom": [[7.861, 0.0, 0.0], [0.0, 11.122, 0.0], [-3.704, 1.419, 42.078]], "species": ["Nb", "Nb", "Nb", "Nb", "Nb", "Nb", "Pd", "Pd", "Pd", "Pd", "Pd", "Pd", "Pd", "Pd", "Pd", "Pd", "Pd", "Pd", "Pd", "Pd", "Pd", "Pd", "Pd", "Pd", "Ga", "As", "As", "Ga", "Ga", "Ga", "As", "As", "Pd", "P", "P", "P", "P", "Ga", "Ga", "Ga", "Ga", "Ga", "Ga", "Ga", "Ga", "As", "As", "As", "As", "Ga", "P", "Ga", "P", "Ga", "P", "Ga", "P", "As", "Ga", "As", "Ga", "As", "Ga", "As", "Ga", "Ga", "P", "Ga", "P", "Ga", "P", "Ga", "P", "As", "Ga", "As", "Ga", "As", "Ga", "As", "Ga", "Ga", "P", "Ga", "P", "Ga", "P", "Ga", "P", "As", "Ga", "As", "Ga", "As", "Ga", "As", "Ga", "Ga", "P", "Ga", "P", "Ga", "P", "Ga", "P", "As", "As", "As", "As", "Ga", "Ga", "Ga", "Ga", "Ga", "Ga", "Ga", "Ga", "P", "P", "P", "P", "Ga", "Ga", "As", "As", "Ga", "As", "As", "Ga", "Pd", "Ga", "Ga", "P", "P", "P", "Pd", "Ga", "Ga", "Pd", "Pd", "Pd", "Pd", "Pd", "Pd", "Pd", "Pd", "Pd", "Pd", "Pd", "P", "Pd", "Pd", "Pd", "Pd", "Nb", "Pd", "Pd", "Nb", "Nb", "Nb", "Nb", "Nb", "Pd", "Pd", "Pd", "Pd", "Pd", "Pd", "Pd", "Pd", "Pd", "Pd", "Pd", "Pd", "Pd", "Pd", "Pd", "Pd", "Pd", "Pd", "Nb", "Nb", "Nb", "Nb", "Nb", "Nb", "Pd", "Pd", "Pd", "Pd", "Pd", "Pd", "Pd", "Pd", "Pd", "Pd", "Pd", "Pd"], "cartesian_positions_angstrom": [[4.988, 8.861, -16.017], [4.966, 5.134, -15.971], [1.036, 5.128, -15.958], [4.988, 1.447, -15.958], [1.05, 8.866, -15.975], [1.072, 1.449, -15.962], [6.97, 10.746, -15.896], [3.021, 10.727, -15.895], [2.981, 6.985, -15.9], [6.955, 6.99, -15.899], [6.936, 3.263, -15.888], [3.004, 3.286, -15.883], [4.972, 3.293, -13.986], [4.961, 7.009, -13.994], [3.019, 8.855, -13.943], [1.054, 3.273, -13.976], [6.983, 8.875, -13.959], [5.018, 10.705, -13.93], [1.039, 7.019, -13.891], [6.968, 5.136, -13.86], [1.084, 10.723, -13.875], [3.021, 1.439, -13.802], [3.022, 5.182, -13.822], [6.936, 1.44, -13.773], [6.848, 7.067, -12.314], [3.193, 10.595, -12.274], [7.031, 10.61, -12.24], [2.932, 7.18, -12.15], [5.999, 2.66, -11.718], [2.095, 2.653, -11.726], [0.038, 4.157, -11.718], [3.974, 4.173, -11.718], [5.032, 8.704, -11.597], [5.917, 7.073, -9.907], [2.11, 6.911, -9.868], [1.878, 1.374, -9.754], [5.77, 1.419, -9.729], [3.852, 11.151, -9.853], [7.731, 11.237, -9.863], [0.092, 5.672, -9.799], [4.083, 5.575, -9.719], [2.014, 8.29, -7.924], [5.938, 8.308, -7.871], [1.919, 2.744, -7.83], [5.871, 2.736, -7.784], [0.032, 9.721, -7.944], [3.956, 9.72, -7.886], [7.828, 4.196, -7.85], [3.919, 4.144, -7.791], [7.878, 0.021, -5.928], [5.892, 6.96, -5.901], [7.856, 5.622, -5.887], [5.913, 1.362, -5.868], [3.932, 0.044, -5.91], [1.955, 6.971, -5.917], [3.916, 5.631, -5.879], [1.964, 1.384, -5.884], [7.861, 9.732, -3.931], [5.896, 8.293, -3.931], [7.861, 4.171, -3.931], [5.896, 2.732, -3.931], [3.93, 9.732, -3.931], [1.965, 8.293, -3.931], [3.93, 4.171, -3.931], [1.965, 2.732, -3.931], [7.861, 0.049, -1.965], [5.896, 6.951, -1.965], [7.861, 5.61, -1.965], [5.896, 1.39, -1.965], [3.93, 0.049, -1.965], [1.965, 6.951, -1.965], [3.93, 5.61, -1.965], [1.965, 1.39, -1.965], [7.861, 9.732, 0.0], [5.896, 8.293, 0.0], [7.861, 4.171, 0.0], [5.896, 2.732, 0.0], [3.93, 9.732, 0.0], [1.965, 8.293, 0.0], [3.93, 4.171, 0.0], [1.965, 2.732, 0.0], [7.861, 0.049, 1.965], [5.896, 6.951, 1.965], [7.861, 5.61, 1.965], [5.896, 1.39, 1.965], [3.93, 0.049, 1.965], [1.965, 6.951, 1.965], [3.93, 5.61, 1.965], [1.965, 1.39, 1.965], [7.861, 9.732, 3.931], [5.896, 8.293, 3.931], [7.861, 4.171, 3.931], [5.896, 2.732, 3.931], [3.93, 9.732, 3.931], [1.965, 8.293, 3.931], [3.93, 4.171, 3.931], [1.965, 2.732, 3.931], [7.855, 0.054, 5.893], [5.892, 6.943, 5.887], [7.86, 5.598, 5.91], [5.889, 1.393, 5.892], [3.925, 0.049, 5.9], [1.96, 6.947, 5.895], [3.924, 5.602, 5.908], [1.963, 1.391, 5.893], [7.842, 9.73, 7.85], [3.915, 9.726, 7.867], [0.003, 4.164, 7.888], [3.929, 4.182, 7.893], [5.889, 2.738, 7.852], [1.973, 2.732, 7.859], [5.88, 8.294, 7.841], [1.947, 8.295, 7.857], [-0.013, 11.187, 9.795], [3.947, 11.171, 9.829], [7.852, 5.622, 9.857], [3.9, 5.65, 9.86], [5.893, 6.948, 9.792], [5.878, 1.393, 9.81], [1.96, 1.375, 9.816], [1.942, 6.966, 9.819], [6.006, 8.256, 11.732], [5.808, 2.778, 11.731], [0.111, 9.791, 11.809], [3.98, 9.668, 11.812], [1.88, 2.744, 11.75], [7.772, 4.187, 11.816], [3.834, 4.207, 11.82], [1.997, 8.232, 11.828], [7.584, 7.736, 13.58], [4.096, 11.292, 13.726], [0.069, 11.293, 13.739], [6.089, 1.614, 13.733], [2.193, 1.538, 13.754], [1.958, 7.014, 13.896], [4.995, 8.792, 14.05], [7.298, 5.156, 14.025], [3.288, 4.898, 14.113], [3.061, 2.866, 15.651], [7.23, 2.888, 15.68], [3.549, 6.789, 15.786], [1.262, 4.938, 15.807], [7.036, 10.084, 15.82], [5.215, 4.642, 15.76], [3.404, 10.139, 15.924], [6.93, 6.696, 15.938], [1.252, 0.824, 15.879], [1.282, 8.317, 15.915], [5.21, 1.072, 15.919], [5.274, 8.453, 16.282], [3.248, 4.713, 17.74], [7.164, 4.692, 17.789], [7.203, 0.998, 17.822], [3.214, 1.033, 17.81], [1.269, 2.88, 17.819], [7.206, 8.425, 17.96], [3.225, 8.384, 17.958], [5.206, 2.858, 17.875], [1.258, 6.584, 17.959], [1.28, 10.262, 17.93], [5.185, 10.361, 18.018], [5.2, 6.487, 18.041], [1.28, 8.414, 19.992], [1.273, 4.692, 19.903], [1.277, 1.024, 19.91], [5.207, 8.415, 19.994], [5.204, 4.677, 19.946], [5.203, 1.039, 19.947], [3.239, 10.298, 19.974], [3.23, 6.526, 19.982], [3.237, 2.869, 19.917], [7.175, 10.299, 19.988], [7.179, 6.535, 19.986], [7.174, 2.86, 19.921], [1.277, 10.287, 22.015], [1.274, 6.544, 22.025], [1.272, 2.86, 22.004], [5.204, 10.287, 22.025], [5.202, 6.547, 22.025], [5.206, 2.857, 22.031], [7.176, 1.024, 22.016], [7.168, 8.418, 22.024], [7.171, 4.696, 22.024], [3.238, 1.025, 22.011], [3.239, 8.416, 22.027], [3.236, 4.69, 22.025], [7.171, 10.275, 24.074], [7.165, 6.559, 24.077], [7.172, 2.855, 24.084], [3.239, 10.279, 24.075], [3.234, 6.557, 24.079], [3.24, 2.857, 24.076], [1.277, 1.01, 24.088], [1.272, 8.416, 24.091], [1.272, 4.703, 24.097], [5.21, 1.004, 24.098], [5.201, 8.418, 24.095], [5.204, 4.707, 24.105]]}}, {"contact_face": "(001)", "contact_strains_percent": [6.9, 0.8], "area_angstrom2": 65.6, "formula": "As21Ga39Nb12P19Pd48", "electron_barrier_eV": 1.01, "hole_barrier_eV": 0.8, "interface_energy_J_per_m2": 0.53, "rough_electron_barriers_at_the_semiconductors_upper_and_lower_faces_from_the_field_in_its_middle_eV": [0.91, 1.1], "k_mesh": [6, 2, 1], "largest_force_eV_per_angstrom": 0.042, "relaxation_settled": true, "thickest_mixed_layer_angstrom": 2.4, "contact_atoms": 60, "contact_atoms_over_3.6_angstrom_from_the_semiconductors": 32, "structure_from_the_learned_potential": {"lattice_angstrom": [[0.0, 5.561, 0.0], [-11.791, 0.0, 0.0], [-1.874, -2.574, 39.488]], "species": ["Pd", "Pd", "Pd", "Pd", "Pd", "Pd", "Pd", "Pd", "Ga", "Ga", "As", "Ga", "As", "Pd", "Pd", "As", "Pd", "Pd", "P", "P", "P", "Ga", "Ga", "Ga", "Ga", "Ga", "Ga", "As", "As", "As", "Ga", "P", "Ga", "P", "Ga", "P", "As", "Ga", "As", "Ga", "As", "Ga", "Ga", "P", "Ga", "P", "Ga", "P", "As", "Ga", "As", "Ga", "As", "Ga", "Ga", "P", "Ga", "P", "Ga", "P", "As", "Ga", "As", "Ga", "As", "Ga", "Ga", "P", "Ga", "P", "Ga", "P", "As", "As", "As", "Ga", "Ga", "Ga", "Ga", "Ga", "P", "P", "Ga", "P", "As", "As", "Ga", "Ga", "Ga", "As", "Pd", "Pd", "Pd", "Pd", "Pd", "Pd", "Pd", "Pd", "P", "Pd", "Pd", "Pd", "Nb", "Nb", "Nb", "Nb", "Pd", "Pd", "Pd", "Pd", "Pd", "Pd", "Pd", "Pd", "Pd", "Pd", "Pd", "Pd", "Pd", "Nb", "Nb", "Nb", "Nb", "Pd", "Pd", "Pd", "Pd", "Pd", "Pd", "Pd", "Pd", "Pd", "Pd", "Pd", "Pd", "Nb", "Nb", "Nb", "Nb"], "cartesian_positions_angstrom": [[-1.986, 0.194, -14.568], [-1.961, 2.978, -14.465], [-11.1, 0.118, -14.75], [-11.013, 2.908, -14.645], [-4.705, 2.996, -14.133], [-7.367, 0.207, -13.827], [-4.681, 0.225, -14.168], [-7.585, 3.0, -13.69], [-3.067, 1.609, -12.657], [-9.574, 1.218, -13.103], [-0.44, 4.265, -12.89], [-6.097, 1.712, -12.128], [-5.406, 4.403, -12.165], [-2.888, 4.631, -12.124], [-0.658, 1.061, -12.026], [-8.698, 4.57, -11.948], [-10.512, 2.952, -11.634], [-4.077, 2.695, -10.655], [-5.856, 1.178, -9.786], [-1.984, 1.464, -9.915], [-9.809, 1.602, -9.82], [-11.688, 5.784, -9.735], [-3.772, 5.425, -9.872], [-7.994, 5.608, -9.845], [-5.924, 2.699, -7.896], [-1.939, 2.718, -7.867], [-9.833, 2.77, -7.8], [-0.01, 4.197, -7.897], [-7.865, 4.178, -7.877], [-3.929, 4.108, -7.835], [-7.85, 0.043, -5.897], [-9.827, 1.386, -5.88], [-3.933, 0.05, -5.893], [-5.899, 1.389, -5.901], [-0.003, 0.048, -5.896], [-1.956, 1.385, -5.896], [-7.861, 4.171, -3.931], [-9.826, 2.732, -3.931], [-3.93, 4.171, -3.931], [-5.896, 2.732, -3.931], [0.0, 4.171, -3.931], [-1.965, 2.732, -3.931], [-7.861, 0.049, -1.965], [-9.826, 1.39, -1.965], [-3.93, 0.049, -1.965], [-5.896, 1.39, -1.965], [0.0, 0.049, -1.965], [-1.965, 1.39, -1.965], [-7.861, 4.171, 0.0], [-9.826, 2.732, 0.0], [-3.93, 4.171, 0.0], [-5.896, 2.732, 0.0], [0.0, 4.171, 0.0], [-1.965, 2.732, 0.0], [-7.861, 0.049, 1.965], [-9.826, 1.39, 1.965], [-3.93, 0.049, 1.965], [-5.896, 1.39, 1.965], [0.0, 0.049, 1.965], [-1.965, 1.39, 1.965], [-7.861, 4.171, 3.931], [-9.826, 2.732, 3.931], [-3.93, 4.171, 3.931], [-5.896, 2.732, 3.931], [0.0, 4.171, 3.931], [-1.965, 2.732, 3.931], [-7.874, 0.069, 5.853], [-9.855, 1.388, 5.896], [-3.912, 0.055, 5.878], [-5.89, 1.38, 5.885], [-0.016, 0.016, 5.93], [-1.954, 1.395, 5.933], [-3.909, 4.154, 7.827], [-7.864, 4.135, 7.755], [-0.029, 4.168, 7.967], [-5.875, 2.765, 7.813], [-9.849, 2.747, 7.843], [-1.978, 2.708, 7.94], [-3.947, 5.607, 9.729], [-7.732, 5.664, 9.579], [-5.831, 1.477, 9.791], [-9.782, 1.311, 9.741], [-11.85, 5.623, 9.953], [-2.04, 1.413, 9.985], [-6.941, 4.439, 11.552], [-4.502, 4.612, 11.938], [-9.384, 1.962, 11.933], [-2.727, 1.842, 12.335], [-5.852, 1.735, 12.278], [-0.177, 4.599, 12.251], [-7.882, 5.947, 13.178], [-7.679, 3.129, 13.385], [-4.262, 3.099, 13.906], [-4.249, 0.371, 14.064], [-10.44, 3.284, 13.687], [-10.546, 0.489, 13.686], [-1.394, 3.185, 13.951], [-1.453, 0.394, 13.946], [-6.686, 0.29, 15.15], [-5.208, 4.47, 16.33], [-2.623, 1.793, 15.942], [-8.886, 1.815, 15.437], [-5.242, 1.83, 16.416], [-8.89, 4.585, 15.524], [-2.598, 4.554, 16.024], [-11.59, 1.81, 15.786], [-11.645, 4.596, 15.777], [-3.668, 3.18, 18.239], [-1.016, 0.41, 17.876], [-10.092, 3.182, 17.637], [-7.394, 0.377, 17.458], [-3.7, 0.409, 18.19], [-1.004, 3.179, 17.882], [-10.09, 0.418, 17.625], [-7.402, 3.18, 17.365], [-5.863, 1.793, 19.17], [-2.099, 4.572, 20.116], [-11.248, 1.788, 19.786], [-8.558, 4.578, 19.513], [-8.526, 1.817, 19.528], [-5.852, 4.552, 19.187], [-2.118, 1.78, 20.098], [-11.26, 4.575, 19.758], [-6.99, 3.189, 21.386], [-4.3, 0.387, 21.022], [-0.576, 3.166, 21.946], [-9.68, 0.412, 21.65], [-6.996, 0.418, 21.372], [-4.295, 3.185, 21.041], [-0.563, 0.391, 21.967], [-9.676, 3.187, 21.651], [-8.158, 1.78, 23.569], [-5.437, 4.612, 23.22], [-2.741, 1.75, 22.849], [-10.79, 4.546, 23.804], [-10.825, 1.796, 23.762], [-8.165, 4.599, 23.509], [-5.405, 1.798, 23.166], [-2.733, 4.574, 22.829]]}, "structure_relaxed_in_r2scan": {"lattice_angstrom": [[0.0, 5.561, 0.0], [-11.791, 0.0, 0.0], [-1.895, -2.553, 39.476]], "species": ["Pd", "Pd", "Pd", "Pd", "Pd", "Pd", "Pd", "Pd", "Ga", "Ga", "As", "Ga", "As", "Pd", "Pd", "As", "Pd", "Pd", "P", "P", "P", "Ga", "Ga", "Ga", "Ga", "Ga", "Ga", "As", "As", "As", "Ga", "P", "Ga", "P", "Ga", "P", "As", "Ga", "As", "Ga", "As", "Ga", "Ga", "P", "Ga", "P", "Ga", "P", "As", "Ga", "As", "Ga", "As", "Ga", "Ga", "P", "Ga", "P", "Ga", "P", "As", "Ga", "As", "Ga", "As", "Ga", "Ga", "P", "Ga", "P", "Ga", "P", "As", "As", "As", "Ga", "Ga", "Ga", "Ga", "Ga", "P", "P", "Ga", "P", "As", "As", "Ga", "Ga", "Ga", "As", "Pd", "Pd", "Pd", "Pd", "Pd", "Pd", "Pd", "Pd", "P", "Pd", "Pd", "Pd", "Nb", "Nb", "Nb", "Nb", "Pd", "Pd", "Pd", "Pd", "Pd", "Pd", "Pd", "Pd", "Pd", "Pd", "Pd", "Pd", "Pd", "Nb", "Nb", "Nb", "Nb", "Pd", "Pd", "Pd", "Pd", "Pd", "Pd", "Pd", "Pd", "Pd", "Pd", "Pd", "Pd", "Nb", "Nb", "Nb", "Nb"], "cartesian_positions_angstrom": [[-1.952, 0.212, -14.572], [-1.962, 2.989, -14.449], [-11.061, 0.089, -14.758], [-10.998, 2.884, -14.633], [-4.755, 2.995, -14.09], [-7.345, 0.203, -13.828], [-4.676, 0.213, -14.203], [-7.672, 3.005, -13.749], [-3.098, 1.592, -12.717], [-9.549, 1.197, -13.111], [-0.417, 4.301, -12.953], [-6.132, 1.812, -12.153], [-5.289, 4.469, -12.072], [-2.827, 4.653, -12.141], [-0.728, 1.054, -11.942], [-8.719, 4.567, -11.96], [-10.557, 2.936, -11.653], [-3.958, 2.679, -10.684], [-5.861, 1.213, -9.831], [-2.019, 1.419, -9.83], [-9.804, 1.594, -9.84], [-11.692, 5.82, -9.674], [-3.798, 5.396, -9.875], [-7.974, 5.596, -9.876], [-5.93, 2.688, -7.913], [-1.948, 2.728, -7.841], [-9.827, 2.766, -7.815], [-0.008, 4.193, -7.886], [-7.867, 4.184, -7.886], [-3.944, 4.104, -7.81], [-7.854, 0.042, -5.902], [-9.825, 1.389, -5.883], [-3.945, 0.057, -5.895], [-5.909, 1.395, -5.9], [-0.002, 0.059, -5.894], [-1.961, 1.383, -5.882], [-7.861, 4.171, -3.931], [-9.826, 2.732, -3.931], [-3.93, 4.171, -3.931], [-5.896, 2.732, -3.931], [0.0, 4.171, -3.931], [-1.965, 2.732, -3.931], [-7.861, 0.049, -1.965], [-9.826, 1.39, -1.965], [-3.93, 0.049, -1.965], [-5.896, 1.39, -1.965], [0.0, 0.049, -1.965], [-1.965, 1.39, -1.965], [-7.861, 4.171, 0.0], [-9.826, 2.732, 0.0], [-3.93, 4.171, 0.0], [-5.896, 2.732, 0.0], [0.0, 4.171, 0.0], [-1.965, 2.732, 0.0], [-7.861, 0.049, 1.965], [-9.826, 1.39, 1.965], [-3.93, 0.049, 1.965], [-5.896, 1.39, 1.965], [0.0, 0.049, 1.965], [-1.965, 1.39, 1.965], [-7.861, 4.171, 3.931], [-9.826, 2.732, 3.931], [-3.93, 4.171, 3.931], [-5.896, 2.732, 3.931], [0.0, 4.171, 3.931], [-1.965, 2.732, 3.931], [-7.868, 0.071, 5.859], [-9.848, 1.392, 5.902], [-3.907, 0.055, 5.884], [-5.884, 1.38, 5.886], [-0.013, 0.025, 5.93], [-1.952, 1.401, 5.933], [-3.909, 4.158, 7.828], [-7.854, 4.133, 7.76], [-0.026, 4.176, 7.961], [-5.867, 2.752, 7.823], [-9.847, 2.751, 7.856], [-1.973, 2.711, 7.944], [-3.955, 5.613, 9.736], [-7.723, 5.666, 9.589], [-5.827, 1.483, 9.801], [-9.782, 1.305, 9.746], [-11.838, 5.616, 9.958], [-2.037, 1.403, 9.978], [-6.932, 4.426, 11.561], [-4.53, 4.568, 11.932], [-9.429, 1.896, 11.968], [-2.658, 1.839, 12.328], [-5.83, 1.748, 12.334], [-0.184, 4.62, 12.261], [-7.884, 5.904, 13.206], [-7.733, 3.098, 13.342], [-4.182, 3.114, 13.904], [-4.194, 0.372, 14.004], [-10.473, 3.276, 13.691], [-10.531, 0.46, 13.703], [-1.383, 3.215, 13.957], [-1.414, 0.42, 13.95], [-6.705, 0.374, 15.152], [-5.228, 4.482, 16.227], [-2.622, 1.809, 15.936], [-8.893, 1.832, 15.431], [-5.238, 1.839, 16.451], [-8.902, 4.566, 15.512], [-2.611, 4.576, 16.012], [-11.585, 1.82, 15.803], [-11.649, 4.611, 15.778], [-3.688, 3.226, 18.204], [-1.026, 0.436, 17.862], [-10.098, 3.202, 17.62], [-7.384, 0.361, 17.452], [-3.709, 0.439, 18.176], [-1.02, 3.194, 17.857], [-10.084, 0.422, 17.623], [-7.398, 3.179, 17.372], [-5.859, 1.818, 19.184], [-2.132, 4.587, 20.076], [-11.248, 1.796, 19.751], [-8.567, 4.562, 19.512], [-8.511, 1.805, 19.509], [-5.858, 4.565, 19.185], [-2.136, 1.799, 20.1], [-11.292, 4.586, 19.732], [-6.998, 3.206, 21.393], [-4.299, 0.399, 21.034], [-0.607, 3.175, 21.892], [-9.701, 0.41, 21.623], [-7.007, 0.413, 21.363], [-4.3, 3.203, 21.056], [-0.589, 0.394, 21.911], [-9.699, 3.18, 21.627], [-8.181, 1.784, 23.539], [-5.454, 4.648, 23.234], [-2.746, 1.76, 22.864], [-10.811, 4.536, 23.765], [-10.855, 1.777, 23.696], [-8.186, 4.598, 23.483], [-5.417, 1.813, 23.16], [-2.719, 4.58, 22.815]]}}], "notes_on_the_results": {"notes": ["in 2 of its 3 cells the two crystals have mixed, so the interface isn't abrupt: the barrier there is that of the mixed layer found, and not of the contact's own crystal and face, and the interface energy includes the heat of that reaction, as far as this thin cell and short search let it go", "the search could add or remove atoms at the chemical potentials given, as if from a reservoir, and the interface energy includes what that gained; had the two crystals been their only source, with pure elements left over or the alloy's proportions shifted, the same cells would give 1.03 J/m², or less if those elements reacted in turn"]}, "run_times": ["structure search with the learned potential PET-MAD, 4 runs (82 to 198 atoms): 540 to 1,014 s each on 16 vCPUs (AMD EPYC, Intel Xeon).", "r²SCAN relaxation in our DFT code, 2 runs (82 to 139 atoms): 55 to 289 s each on 16 vCPUs (AMD EPYC).", "r²SCAN single point in our DFT code (82 atoms): 376 s on 16 vCPUs (AMD EPYC).", "r²SCAN relaxation in our DFT code (198 atoms): 525 s on 60 vCPUs (Intel Xeon).", "r²SCAN single point in our DFT code (198 atoms): 174 s on 60 vCPUs (AMD EPYC).", "r²SCAN single point in our DFT code (139 atoms): 191 s on 16 vCPUs (AMD EPYC)."]}